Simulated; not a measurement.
{"formula": "Rb2V3O8", "space_group": "P4bm", "property": "a calculation that gave no result", "of": {"calculation": "a slab", "settings": {"faces": 3, "most_electrons": 3000, "hybrid_electrons": 1650, "states": true, "thickness": 12, "hybrid": true}, "face": "(1 0 1)", "cut": "1 of 2"}, "method": {"name": "a slab, for the crystal as relaxed in r²SCAN+U (U = 1 eV on V)", "program": "dft"}, "notes": ["The remaining notes are on the crystal's structure and ground state.", "r²SCAN+U can choose the wrong magnetic order, or give one to a crystal that really has none.", "A U can give moments to a compound with one d electron that really has none, as it does the metal SrVO₃, and VO₂, whose ions really pair."], "caution": "Some of these results are doubtful; see the notes after them.", "structure": {"cell": {"a": 8.898, "c": 5.614}, "sites": [["Rb", "4c", 0.1698, 0.6698, 0], ["V", "2a", 0, 0, 0.4695], ["V", "4c", 0.3664, 0.8664, 0.4749], ["O", "2a", 0, 0, 0.7546], ["O", "2b", 0.5, 0, 0.3594], ["O", "4c", 0.3703, 0.8703, 0.7655], ["O", "8d", 0.085, 0.1929, 0.3672]], "relaxed_in": "r²SCAN+U (U = 1 eV on V)", "starting_structure": "a calculated one from the Materials Project"}, "ground_state": {"method": "r²SCAN+U", "program": "dft", "energy_above_hull_meV_per_atom": 0, "magnetic_order": "ferromagnetic", "kind_of_order_is_decided_in_this_method": false}, "notes_on_the_results": {"notes": ["Those differ slightly, which adds to the error of any difference between the runs, and can by itself fail a check.", "The slab of (1 0 1) gave no values. A run needed more time or memory than it was given.", "The remaining notes are on the crystal's structure and ground state.", "The magnetic order is undecided, since the lowest states are too close to rank with confidence."]}, "run_times": {"this_calculation": ["The learned potential PET-OMat, first guess at the structure, which DFT may not use (26 atoms): 14 s on 4 vCPUs (AMD EPYC).", "The learned potential PET-OMat, screening and relaxations of candidate slabs, 7 runs: from 9 s (at most 96 atoms) to 7.2 min (at most 200 atoms, 5 faces) on 16 vCPUs, summing to 23 min.", "r²SCAN+U single point (78 atoms, 9 k-points, spin-polarised, cell with vacuum): 21 min on 16 vCPUs (AMD EPYC).", "r²SCAN+U single point (78 atoms, 49 k-points, spin-polarised, cell with vacuum): 59 min on 32 vCPUs (Intel Xeon).", "r²SCAN+U single point, 6 runs (26 atoms, spin-polarised): from 37 s (36 k-points) to 4.4 min (588 k-points) on 4 vCPUs, summing to 9.4 min.", "r²SCAN+U single point, 8 runs (spin-polarised): from 31 s (52 atoms, 6 k-points, cell with vacuum) to 15 min (156 atoms, 6 k-points, cell with vacuum) on 16 vCPUs (AMD EPYC), summing to 42 min.", "r²SCAN+U single point, 3 runs (spin-polarised, cell with vacuum): from 5.2 min (130 atoms, 6 k-points) to 23 min (156 atoms, 21 k-points) on 32 vCPUs (AMD EPYC), summing to 41 min.", "r²SCAN+U relaxation in a fixed cell, 3 runs (spin-polarised): from 92 s (52 atoms, 6 k-points, cell with vacuum, 7 steps) to 2.9 min (78 atoms, 6 k-points, cell with vacuum, 8 steps) on 16 vCPUs, summing to 6.4 min.", "r²SCAN+U single point with band energies (78 atoms, 12 k-points, bands at 29 k-points, spin-polarised, cell with vacuum): 4.5 min on 16 vCPUs (AMD EPYC).", "r²SCAN+U single point with band energies (26 atoms, 16 k-points, bands at 1 k-point, spin-polarised): 26 s on 4 vCPUs (AMD EPYC).", "HSE06 single point with band energies (26 atoms, 16 k-points, bands at 1 k-point, spin-polarised): 70 s on 16 vCPUs (AMD EPYC).", "HSE06 single point (52 atoms, 6 k-points, spin-polarised, cell with vacuum): 61 min on 16 vCPUs (AMD EPYC).", "r²SCAN+U single point, out of memory, 2 runs (130 atoms, 42 k-points, spin-polarised, cell with vacuum): 93 to 95 s each on 32 vCPUs (Intel Xeon).", "Together these used 98 vCPU-hours."]}}